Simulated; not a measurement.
{"formula": "HoCu4In", "space_group": "F-43m", "property": "surface energy and work function", "of": {"face": "(1 1 0)", "termination": "half a plane of Cu, with HoCu2In at 1.27 Å beneath it as cut"}, "method": {"name": "r²SCAN on a slab", "program": "our DFT code", "known_error": "In our r²SCAN tests, work functions were 0.2 eV too low on average and up to 0.7 (37 faces of 16 crystals), and five elements' mean surface energies within 21% of measurement; compounds' are untested."}, "notes": ["The surface stress is rough: in our test on one face of a metal, it went from 0.8 to 1.9 N/m with the mesh and the thickness.", "The cut leaves half of one plane on each side, and a face that ends in a whole plane can have very different values.", "The cut breaks 22.2 Cu–In (2.96 Å), 16.6 Cu–Cu (2.52 Å), 16.6 Ho–Cu (2.96 Å) and 5.5 Ho–In (3.09 Å) bonds per nm², for the two new faces together.", "The slab is bare and stoichiometric. A learned potential (PET-OMat) chose its cut and starting positions, from which r²SCAN relaxed it. A reconstruction may have been missed, and no other thickness was tried.", "The remaining notes are on the crystal's structure and ground state.", "Ho is calculated as trivalent, with its 4f electrons held in the core, so their moment and levels are left out. Its PAW file is pslibrary's, regenerated with an added f projector that was set by agreement with VASP."], "structure": {"cell": {"a": 7.147}, "sites": [["Ho", "4a", 0, 0, 0], ["Cu", "16e", 0.6247, 0.6247, 0.6247], ["In", "4c", 0.25, 0.25, 0.25]], "relaxed_in": "r²SCAN", "starting_structure": "a calculated one from the Open Quantum Materials Database", "slab": {"atoms": 30, "thickness_A": 12.6, "surface_cell": {"a": 5.05, "b": 7.15, "gamma": 90.0}}}, "values": {"surface_energy_J_per_m2": 1.59, "work_function_eV": 4.18, "tensile_surface_stress_averaged_over_directions_N_per_m": 1.4, "outer_atoms_move_out_from_slab_middle_A": {"Cu": -0.29}}, "ground_state": {"method": "r²SCAN", "program": "our DFT code", "energy_above_hull_meV_per_atom": 0, "magnetic_order_without_4f_moments": "none"}, "notes_on_the_results": {"notes": ["Another cut of this face gives 1.65 J/m², as the mean of its two sides."]}, "run_times": {"this_property": ["The learned potential PET-OMat, first guess at the structure, which DFT may not use (6 atoms): 10 s on 4 vCPUs (AMD EPYC).", "The learned potential PET-OMat, screening and relaxations of candidate slabs, 4 runs (at most 112 atoms): from 44 s (1 face) to 2.1 min (7 faces) on 16 vCPUs (AMD EPYC), summing to 4.3 min.", "Our DFT code, r²SCAN relaxation in a fixed cell, 6 runs (cell with vacuum): from 22 s (24 atoms, 64 k-points, 4 steps) to 66 s (30 atoms, 48 k-points, 5 steps) on 16 vCPUs (AMD EPYC), summing to 4.6 min.", "Our DFT code, r²SCAN single point, 7 runs: from 33 s (24 atoms, 121 k-points, cell with vacuum) to 97 s (30 atoms, 88 k-points, cell with vacuum) on 16 vCPUs (AMD EPYC), summing to 7.2 min.", "Our DFT code, r²SCAN single point, 3 runs (6 atoms): from 1.7 min (1,936 k-points) to 2.8 min (2,288 k-points) on 4 vCPUs (AMD EPYC), summing to 6.5 min.", "Together these used 4.7 vCPU-hours.", "These runs were for 6 cuts of its faces together."]}}